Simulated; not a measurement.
{"formula": "La2SeS2", "space_group": "Immm", "property": "large polarons", "method": {"name": "r²SCAN+rVV10, by Fröhlich's model and Feynman's solution of it, from the band masses, the Born charges and the vibrations at Γ, with the response to a field in r²SCAN", "program": "dft", "known_error": "In our tests on six simple semiconductors and halides, the electrons' coupling lay within 20% of the value that follows from measurements in five (listed by Devreese, arXiv:cond-mat/0004497) and was half of it in CuCl (whose measured phonon we took from memory), and holes, edges of d or f bands and compounds of Pb, Bi or Po weren't tested."}, "notes": ["Spin–orbit coupling is left out. Where an edge is made of the levels of Se, other than s levels, it can change that carrier's mass severalfold, and the other values change with the mass.", "Masses are in electron masses, at the polar phonons' energy from each band edge, and α is the Fröhlich coupling. The model leaves out short-range forces, which can trap a carrier whatever its α.", "Here k is in the reciprocal vectors of the cell that is given.", "The remaining notes are on the crystal's structure and ground state.", "The gap in r²SCAN+rVV10 is typically 20 to 30% too narrow, by our tests."], "caution": "The crystal's structure or ground state is in some doubt; see the notes after the results.", "values": {"electron_frohlich_coupling": 2.06, "electron_polaron_binding_meV": 69, "electron_polaron_mass_m_e": 1.1, "hole_frohlich_coupling": 2.43, "hole_polaron_binding_meV": 81, "hole_polaron_mass_m_e": 1.5, "mean_longitudinal_polar_phonon_meV": 33}, "structure": {"cell": {"a": 4.32, "b": 5.553, "c": 13.744}, "sites": [["La", "4i", 0, 0, 0.1563], ["Se", "2b", 0, 0.5, 0.5], ["S", "4j", 0.5, 0, 0.2936]], "relaxed_in": "r²SCAN+rVV10", "starting_structure": "a calculated one from the Alexandria database"}, "ground_state": {"method": "r²SCAN+rVV10", "program": "dft", "energy_above_hull_meV_per_atom": 111, "magnetic_order": "none"}, "notes_on_the_results": {"notes": ["ε∞ is 5.24 and ε₀ is 12.8, and 1/ε∞ − 1/ε₀, as a mean over directions, is 0.113. The longitudinal polar modes that screen most lie between 23 and 40 meV.", "Electrons, at the zone-boundary point k = (0, 0, 1): the conductivity mass is 0.74, and α uses ⟨√m⟩² = 0.78. Summed over the polar modes, α is 2.06, and with a mean phonon of 33 meV the length √(ħ/2mω) is 12.2 Å. The polaron is bound by 69.3 meV, and its mass is 1.1. With the band's anisotropy, the coupling adds to the polaron's mass, to first order, as α = 2.29 would in a round band. By direction and band, the masses run from about 0.44 to 1.7 or more, so one mass stands for them only roughly.", "Holes, at Γ: the conductivity mass is 0.69, and α uses ⟨√m⟩² = 1.1. Summed over the polar modes, α is 2.43, and with a mean phonon of 32 meV the length √(ħ/2mω) is 10.4 Å. The polaron is bound by 80.8 meV, and its mass is 1.5. With the band's anisotropy, the coupling adds to the polaron's mass, to first order, as α = 3.75 would in a round band. By direction and band, the masses run from about 0.26 to 5.6 or more, so one mass stands for them only roughly. Another valley at the zone-boundary point k = (0, 0.5, 0.5), 0.08 eV further from the gap, is left out.", "Each band within 0.12 eV of an edge is calculated out to 0.4 Å⁻¹ from it, and interpolated smoothly between the calculated directions. The conductivity mass is from the carriers' mean squared speed in those bands, by Boltzmann's weights. Their kT is set to two fifths of the phonons' energy, so that a parabolic band's current would be carried at that energy.", "For the coupling and the range of masses, a band is taken as a parabola in each direction, which understates α and the polaron's mass where it flattens further out. Where it doesn't reach the phonons' energy, the parabola is fitted where it comes nearest to that, and is rough. In the coupling, a split-off band counts by its Boltzmann factor at 300 K, or is left out if it's over 0.04 eV away and flat in some direction. A polaron's mass is the conductivity mass times the factor that Feynman's whole solution gives for the ellipsoid that best fits its band.", "The remaining notes are on the crystal's structure and ground state.", "The crystal lies 111 meV per atom above another structure of this formula, one from our own calculations in space group Pnma."]}, "run_times": {"this_property": ["r²SCAN+rVV10 finite-difference Γ-point phonons with their ground state (5 atoms, 96 k-points): 22 s on 16 vCPUs (Intel Xeon).", "r²SCAN DFPT permittivity and Born charges with their ground state (5 atoms, 96 k-points, further k-points of its own for the field's response): 68 s on 4 vCPUs (Intel Xeon).", "r²SCAN+rVV10 single point with band energies, 5 runs (5 atoms, 64 k-points): from 8 s (bands at 20 k-points) to 14 s (bands at 56 k-points) on 4 vCPUs (Intel Xeon), summing to 56 s.", "r²SCAN+rVV10 single point with band energies (5 atoms, 64 k-points, bands at 169 k-points): 24 s on 4 vCPUs (Intel Xeon).", "Together these used 16 vCPU-minutes."]}}